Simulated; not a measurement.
{"formula": "Pd6AgZn5", "space_group": "Immm", "property": "relaxed structure and formation energy", "method": {"name": "r²SCAN", "program": "dft", "known_error": "On alloys and other crystals with few anions or none in our tests, it missed measured formation enthalpies by 0.05 eV per atom and volumes by 1.5% on average. Its competing phases and elements may have used any of our builds. Put on one zero, their energies agreed within 0.13 meV per atom in nine of ten, but about one magnetic run in fifty ended in another state."}, "notes": ["A learned potential took the relaxation's first steps, and DFT finished it. No distortion of lower symmetry was looked for, except any that an order of spins or orbitals brings, so the crystal may be unstable against one.", "The hull is built from a list of measured and predicted phases of these elements, in the same method. Most of those were relaxed by a learned potential and then loosely by DFT, which in a few left the potential's cell as it was.", "In our tests the cohesive energies of 22 transition metals missed by 0.4 eV per atom on average, and a compound carries its elements' errors in proportion.", "The states at the Fermi level are averaged over about 0.1 eV.", "A label such as Pd1 counts that element's sites, in the structure's order.", "The formation energy is relative to fcc Pd (ferromagnetic in r²SCAN, unlike the real metal; the moments lower that metal by about 10 meV per Pd atom), fcc Ag and hcp Zn.", "Our list of phases has no other structure of this formula, so none was compared."], "structure": {"cell": {"a": 4.134, "b": 6.739, "c": 12.303}, "sites": [["Pd", "4g", 0, 0.2712, 0], ["Pd", "8l", 0, 0.2366, 0.3293], ["Ag", "2b", 0, 0.5, 0.5], ["Zn", "2c", 0.5, 0.5, 0], ["Zn", "4i", 0, 0, 0.1581], ["Zn", "4j", 0.5, 0, 0.3278]], "relaxed_in": "r²SCAN", "before_relaxation": {"source": "a calculated one from the Alexandria database", "space_group": "Immm", "cell": {"a": 4.156, "b": 6.962, "c": 12.286}, "sites": [["Pd", "4g", 0, 0.2718, 0], ["Pd", "8l", 0, 0.2357, 0.3294], ["Ag", "2b", 0, 0.5, 0.5], ["Zn", "2c", 0.5, 0.5, 0], ["Zn", "4i", 0, 0, 0.1575], ["Zn", "4j", 0.5, 0, 0.3268]]}}, "values": {"formation_energy_eV_per_atom": -0.521, "energy_above_hull_meV_per_atom": 6, "cohesive_energy_eV_per_atom": 3.42, "band_gap_eV": 0.0, "states_at_fermi_level_per_eV_per_atom": 0.21, "unenhanced_sommerfeld_coefficient_mJ_per_K2_per_mol_of_atoms": 0.49, "density_g_per_cm3": 10.4, "volume_Å3_per_atom": 14.28, "magnetic_order": "none", "dimensions_of_bonding": 3, "is_polar": false, "nearest_neighbours_Å": {"Pd–Zn": 2.58, "Pd–Ag": 2.75}, "neighbours": {"Pd1": "6 Zn (2 at 2.58, 2 at 2.62 and 2 at 2.67 Å), 2 Ag at 2.76 Å and 4 Pd at 2.95 Å", "Pd2": "7 Zn at 2.61 to 2.73 Å, 1 Ag at 2.75 Å and 4 Pd (2 at 2.85 and 2 at 2.95 Å)", "Ag": "8 Pd (4 at 2.75 and 4 at 2.76 Å) and 4 Zn at 2.84 Å [cuboctahedron]", "Zn1": "8 Pd (4 at 2.58 and 4 at 2.64 Å) and 4 Zn at 2.96 Å", "Zn2": "8 Pd (2 at 2.64, 2 at 2.67 and 4 at 2.73 Å), 2 Ag at 2.84 Å and 2 Zn at 2.94 Å", "Zn3": "8 Pd (4 at 2.61 and 4 at 2.62 Å) and 4 Zn (2 at 2.94 and 2 at 2.96 Å)"}, "lowest_mixture_of_other_formulas": [{"formula": "Pd5AgZn4", "space_group": "P4/mmm", "share_of_atoms": 0.833, "formation_energy_eV_per_atom": -0.513, "structure_is_from": "Alexandria"}, {"formula": "PdZn", "space_group": "P4/mmm", "share_of_atoms": 0.167, "formation_energy_eV_per_atom": -0.596, "structure_is_from": "the Materials Project"}], "energy_above_that_mixture_meV_per_atom": 6}, "notes_on_the_results": {"notes": ["The relaxed crystal is itself among the listed phases, one from Alexandria.", "No lower state came from starting with parallel spins."]}, "run_times": {"relaxation_and_ground_state": ["The learned potential PET-MAD, first guess at the structure, which DFT may not use (12 atoms): 18 s on 4 vCPUs (AMD EPYC).", "r²SCAN single point, 5 runs (12 atoms): from 12 s (192 k-points, light settings) to 30 s (480 k-points) on 4 vCPUs (AMD EPYC), summing to 1.7 min.", "r²SCAN relaxation, 2 runs (12 atoms, 4 steps): 11 s (243 k-points) and 16 s (480 k-points) on 16 vCPUs (AMD EPYC).", "r²SCAN single point with band energies (12 atoms, 300 k-points, bands at 210 k-points): 18 s on 16 vCPUs (AMD EPYC).", "Together these used 20 vCPU-minutes."]}}